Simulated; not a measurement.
{"formula": "SrH4P2O6", "space_group": "P-1", "property": "band gap", "method": {"name": "HSE06, without phonons or spin–orbit coupling, but for the values that name the coupling", "program": "dft"}, "notes": ["HSE06's band edges were sought on its k-mesh, at points where the ground state's bands lie at or near their edges, and where its own levels pointed to a narrower gap. So a place that symmetry doesn't fix is usually taken from those bands, and is only rough.", "Coordinates of k are in the reciprocal axes of the conventional cell."], "structure": {"cell": {"a": 5.801, "b": 7.171, "c": 7.777, "alpha": 96.42, "beta": 104.84, "gamma": 107.02}, "sites": [["Sr", "2i", 0.1649, 0.2872, 0.4588], ["H", "2i", 0.0895, 0.7305, 0.0809], ["H", "2i", 0.2668, 0.0328, 0.942], ["H", "2i", 0.3481, 0.6045, 0.9469], ["H", "2i", 0.4397, 0.0503, 0.7099], ["P", "2i", 0.1735, 0.7623, 0.2708], ["P", "2i", 0.4511, 0.7259, 0.8377], ["O", "2i", 0.0736, 0.5717, 0.3326], ["O", "2i", 0.0978, 0.928, 0.3506], ["O", "2i", 0.275, 0.1395, 0.0386], ["O", "2i", 0.2891, 0.8567, 0.7847], ["O", "2i", 0.4734, 0.82, 0.3193], ["O", "2i", 0.4862, 0.6018, 0.6842]], "relaxed_in": "r²SCAN+rVV10", "starting_structure": "a measured one from the Crystallography Open Database"}, "values": {"band_gap_eV": 8.43, "gap_type": "indirect", "valence_top_at": "near k = (0.05, 0.13, 0.33)", "conduction_bottom_at": "zone-boundary point k = (−0.5, 0.5, 0.5)", "least_direct_gap_eV": 8.5, "least_direct_gap_at": "near k = (0.03, −0.06, 0.45)", "band_gap_with_spin_orbit_eV": 8.43}, "ground_state": {"method": "r²SCAN+rVV10", "program": "dft", "energy_above_hull_meV_per_atom": 5, "band_gap_eV": 7.21, "magnetic_order": "none"}, "notes_on_the_results": {"notes": ["Spin–orbit coupling doesn't change the gap in r²SCAN on this structure, and so is taken not to change HSE06's."], "on_the_method": {"known_error": "In our tests on 19 crystals other than halides to which it gave over 6 eV, HSE06 missed the measured gap, mostly an edge of absorption, by 0.65 eV on average, and was usually too narrow."}}, "run_times": {"this_property": ["HSE06 single point with band energies (26 atoms, 18 k-points, bands at 10 k-points): 23 s on 16 vCPUs (AMD EPYC).", "r²SCAN single point (26 atoms, 36 k-points): 18 s on 4 vCPUs (AMD EPYC).", "r²SCAN single point (26 atoms, 144 k-points): 14 s on 16 vCPUs (AMD EPYC).", "r²SCAN single point with band energies, 3 runs (26 atoms, 36 k-points): from 12 s (bands at 60 k-points) to 15 s (bands at 155 k-points) on 16 vCPUs (AMD EPYC), summing to 40 s.", "r²SCAN+SOC single point with band energies (26 atoms, 36 k-points, with a search for the band edges over many further k-points): 21 s on 16 vCPUs (AMD EPYC).", "Together these used 27 vCPU-minutes.", "Of these, the runs added for a study of the band edges with spin–orbit coupling (methods run: r²SCAN, r²SCAN+SOC) used 21 vCPU-minutes.", "A calculation may also rest on runs that weren't added for it."]}}